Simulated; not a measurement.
{"formula": "SrAgAuZn2", "space_group": "Imm2", "property": "electric field gradients and quadrupole couplings", "method": {"name": "r²SCAN", "program": "dft", "known_error": "These runs use's own PAW data, which differ from the ground state's."}, "notes": ["The gradients are for atoms at rest. Vzz is the tensor's principal value of largest size. A coupling is the size of eQVzz/h, for the isotope's tabulated quadrupole moment Q (Stone, IAEA, INDC(NDS)-0833, 2021). A site's number counts its element's sites in the structure's order.", "Spin–orbit coupling is left out, which can move the gradients at and beside Au. In our tests it moved some heavy elements' by next to nothing, and Bi's in Bi₂Se₃ by over half."], "caution": "Some of these results are doubtful; see the notes after them.", "structure": {"cell": {"a": 4.278, "b": 4.381, "c": 11.424}, "sites": [["Sr", "2a", 0, 0, 0], ["Ag", "2b", 0, 0.5, 0.2468], ["Au", "2a", 0, 0, 0.3973], ["Zn", "2a", 0, 0, 0.6217], ["Zn", "2b", 0, 0.5, 0.7513]], "relaxed_in": "r²SCAN", "starting_structure": "a calculated one from the Alexandria database"}, "values": {"sites": {"Sr": {"Vzz_1e21_V_per_m2": 2.6, "asymmetry": 0.57, "isotope": "87Sr", "quadrupole_coupling_size_MHz": 19.2, "highest_NQR_line_MHz": 3.11}, "Ag": {"Vzz_1e21_V_per_m2": -2.66, "asymmetry": 0.33}, "Au": {"Vzz_1e21_V_per_m2": -16.2, "asymmetry": 0.27, "Vzz_axis": "along c (towards a neighbouring Zn)", "isotope": "197Au", "quadrupole_coupling_size_MHz": 214, "highest_NQR_line_MHz": 108}, "Zn1": {"Vzz_1e21_V_per_m2": -3.49, "asymmetry": 0.02, "isotope": "67Zn", "quadrupole_coupling_size_MHz": 10.3, "highest_NQR_line_MHz": 3.09}, "Zn2": {"Vzz_1e21_V_per_m2": -1.27, "asymmetry": 0.41, "isotope": "67Zn", "quadrupole_coupling_size_MHz": 3.76, "highest_NQR_line_MHz": 1.09}}}, "ground_state": {"method": "r²SCAN", "program": "dft", "energy_above_hull_meV_per_atom": 48, "magnetic_order": "none"}, "notes_on_the_results": {"notes": ["By Löwdin's projections in the DFT code, Au's d orbitals hold 9.75 electrons, and dxy + dx²−y² − (dxz + dyz)/2 − dz² is 0.00, with z along the axis of Vzz. These counts move charge from anions to cations, so they compare only between sites with like neighbours, and to about 0.03 electron. A positive imbalance makes Vzz more positive, but uneven p orbitals, which aren't counted, often outweigh it.", "The gradient at Au is less sure than the known error says. Those of linear gold(I) were 11 to 38% too small, and those of square-planar gold(III) up to 1.9 mm/s off, most of all where the measured one is near zero.", "At Sr, Ag, Zn1 and Zn2, a coarser mesh of k-points may change the gradient by up to a quarter, or by 0.04 × 10²¹ V/m² where it is small."]}, "run_times": {"this_property": ["r²SCAN single point with electric field gradients (5 atoms, 3,840 k-points): 40 s on 4 vCPUs (Intel Xeon).", "r²SCAN single point with electric field gradients on a coarser k-mesh as a check (5 atoms, 1,920 k-points): 49 s on 4 vCPUs (Intel Xeon).", "r²SCAN single point (5 atoms, 864 k-points): 35 s on 4 vCPUs (AMD EPYC).", "Together these used 8.3 vCPU-minutes."]}}